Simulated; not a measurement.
{"series": "Monolayers with Te on the site of an atom", "what_changes": "the host", "about": "These values are gathered from the members' own records, and the series may have further members that aren't given here. A pair of members is compared in the methods that have both. The methods disagree on it if two put it in opposite orders, each by more than any stated margin, and it's otherwise too close to tell if one is within that margin. Signs are counted likewise. A percentage is null where the mean size is within the margin. Agreement between methods doesn't show that they're right.", "quantities": [{"quantity": "the neutral defect's formation energy, with every element from its own phase, in eV", "methods_and_checks": ["Plane-wave DFT, of single defects or pairs in free-standing monolayers, in cells of 72 to 252 sites at Γ, with no spin–orbit coupling. Each charge's lowest shape and spin was searched for, and charged cells are corrected to a lone defect. HSE06, r²SCAN+rVV10 and rev-vdW-DF2 are relaxed on their own lattices. The screened hybrid, whose exact exchange follows the sheet's screening, is a single point on HSE06's structure. X_Y is X on a site of Y, v a vacancy, ad an adatom and i an interstitial. The levels missed their lab check, by about 15% of the gap against 12 that were measured on substrates, and ordered those no better than chance. HSE06's type of doping was right in 24 of 26 cases. No formation energy was checked against a measurement."], "members": [{"member": "Te_P in phosphorene", "HSE06": 1.43, "r²SCAN+rVV10": 1.35, "rev-vdW-DF2": 1.22}, {"member": "Te_As in arsenene", "HSE06": 1.03, "r²SCAN+rVV10": 1.03, "rev-vdW-DF2": 0.98}, {"member": "Te_Sb in antimonene", "HSE06": 0.59, "r²SCAN+rVV10": 0.59, "rev-vdW-DF2": 0.6}], "agreement": {"margin": 0.1, "all methods": {"on_each_member's_sign": {"agree": 3, "disagree": 0}, "on_each_pair's_order": {"agree": 3, "disagree": 0}}, "r²SCAN+rVV10 against HSE06": {"on_each_member's_sign": {"agree": 3, "disagree": 0}, "on_each_pair's_order": {"agree": 3, "disagree": 0}, "mean_difference": -0.0267, "mean_absolute_difference_as_percent_of_the_mean_size": 2.6, "mean_absolute_difference_in_changes_between_members_as_percent_of_their_mean_size": 9.5}, "rev-vdW-DF2 against HSE06": {"on_each_member's_sign": {"agree": 3, "disagree": 0}, "on_each_pair's_order": {"agree": 3, "disagree": 0}, "mean_difference": -0.0833, "mean_absolute_difference_as_percent_of_the_mean_size": 8.9, "mean_absolute_difference_in_changes_between_members_as_percent_of_their_mean_size": 26.2}}}, {"quantity": "the (+1/0) level, in eV above the middle of each method's own gap", "methods_and_checks": ["Plane-wave DFT, of single defects or pairs in free-standing monolayers, in cells of 72 to 252 sites at Γ, with no spin–orbit coupling. Each charge's lowest shape and spin was searched for, and charged cells are corrected to a lone defect. HSE06, r²SCAN+rVV10 and rev-vdW-DF2 are relaxed on their own lattices. The screened hybrid, whose exact exchange follows the sheet's screening, is a single point on HSE06's structure. X_Y is X on a site of Y, v a vacancy, ad an adatom and i an interstitial. The levels missed their lab check, by about 15% of the gap against 12 that were measured on substrates, and ordered those no better than chance. HSE06's type of doping was right in 24 of 26 cases. No formation energy was checked against a measurement."], "members": [{"member": "Te_P in phosphorene", "note": "HSE06's gap is 1.60 eV.", "HSE06": -0.31, "screened hybrid": -0.38, "r²SCAN+rVV10": -0.36, "rev-vdW-DF2": -0.31}, {"member": "Te_As in arsenene", "note": "HSE06's gap is 2.27 eV.", "HSE06": -0.11, "screened hybrid": -0.17, "r²SCAN+rVV10": -0.18, "rev-vdW-DF2": -0.14}, {"member": "Te_Sb in antimonene", "note": "HSE06's gap is 1.80 eV.", "HSE06": -0.14, "screened hybrid": -0.2, "r²SCAN+rVV10": -0.21, "rev-vdW-DF2": -0.15}], "agreement": {"margin": 0.1, "all methods": {"on_each_member's_sign": {"agree": 3, "disagree": 0}, "on_each_pair's_order": {"agree": 2, "disagree": 0, "too_close_to_tell": 1}}, "screened hybrid against HSE06": {"on_each_member's_sign": {"agree": 3, "disagree": 0}, "on_each_pair's_order": {"agree": 2, "disagree": 0, "too_close_to_tell": 1}, "mean_difference": -0.0633, "mean_absolute_difference_as_percent_of_the_mean_size": 33.9, "mean_absolute_difference_in_changes_between_members_as_percent_of_their_mean_size": 5.0}, "r²SCAN+rVV10 against HSE06": {"on_each_member's_sign": {"agree": 3, "disagree": 0}, "on_each_pair's_order": {"agree": 2, "disagree": 0, "too_close_to_tell": 1}, "mean_difference": -0.0633, "mean_absolute_difference_as_percent_of_the_mean_size": 33.9, "mean_absolute_difference_in_changes_between_members_as_percent_of_their_mean_size": 10.0}, "rev-vdW-DF2 against HSE06": {"on_each_member's_sign": {"agree": 3, "disagree": 0}, "on_each_pair's_order": {"agree": 2, "disagree": 0, "too_close_to_tell": 1}, "mean_difference": -0.0133, "mean_absolute_difference_as_percent_of_the_mean_size": 7.1, "mean_absolute_difference_in_changes_between_members_as_percent_of_their_mean_size": 15.0}}}, {"quantity": "the (0/-1) level, in eV above the middle of each method's own gap", "methods_and_checks": ["Plane-wave DFT, of single defects or pairs in free-standing monolayers, in cells of 72 to 252 sites at Γ, with no spin–orbit coupling. Each charge's lowest shape and spin was searched for, and charged cells are corrected to a lone defect. HSE06, r²SCAN+rVV10 and rev-vdW-DF2 are relaxed on their own lattices. The screened hybrid, whose exact exchange follows the sheet's screening, is a single point on HSE06's structure. X_Y is X on a site of Y, v a vacancy, ad an adatom and i an interstitial. The levels missed their lab check, by about 15% of the gap against 12 that were measured on substrates, and ordered those no better than chance. HSE06's type of doping was right in 24 of 26 cases. No formation energy was checked against a measurement."], "members": [{"member": "Te_P in phosphorene", "note": "HSE06's gap is 1.60 eV. The defect overlaps its images, so this value depends on the cell's size. In r²SCAN+rVV10 it moves by +0.12 eV from Γ to the zone's boundary.", "HSE06": 0.79, "screened hybrid": 0.75, "r²SCAN+rVV10": 0.63, "rev-vdW-DF2": 0.52}, {"member": "Te_As in arsenene", "note": "HSE06's gap is 2.27 eV.", "HSE06": 0.77, "screened hybrid": 0.81, "r²SCAN+rVV10": 0.75, "rev-vdW-DF2": 0.62}, {"member": "Te_Sb in antimonene", "note": "HSE06's gap is 1.80 eV.", "HSE06": 0.62, "screened hybrid": 0.66, "r²SCAN+rVV10": 0.6, "rev-vdW-DF2": 0.5}], "agreement": {"margin": 0.1, "all methods": {"on_each_member's_sign": {"agree": 3, "disagree": 0}, "on_each_pair's_order": {"agree": 1, "disagree": 0, "too_close_to_tell": 2}}, "screened hybrid against HSE06": {"on_each_member's_sign": {"agree": 3, "disagree": 0}, "on_each_pair's_order": {"agree": 1, "disagree": 0, "too_close_to_tell": 2}, "mean_difference": 0.0133, "mean_absolute_difference_as_percent_of_the_mean_size": 5.5, "mean_absolute_difference_in_changes_between_members_as_percent_of_their_mean_size": 47.1}, "r²SCAN+rVV10 against HSE06": {"on_each_member's_sign": {"agree": 3, "disagree": 0}, "on_each_pair's_order": {"agree": 1, "disagree": 0, "too_close_to_tell": 2}, "mean_difference": -0.0667, "mean_absolute_difference_as_percent_of_the_mean_size": 9.2, "mean_absolute_difference_in_changes_between_members_as_percent_of_their_mean_size": 82.4}, "rev-vdW-DF2 against HSE06": {"on_each_member's_sign": {"agree": 3, "disagree": 0}, "on_each_pair's_order": {"agree": 1, "disagree": 0, "too_close_to_tell": 2}, "mean_difference": -0.18, "mean_absolute_difference_as_percent_of_the_mean_size": 24.8, "mean_absolute_difference_in_changes_between_members_as_percent_of_their_mean_size": 88.2}}}]}